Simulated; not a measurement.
{"formula": "WN", "space_group": "Pm-3m", "property": "pair of antisites", "of": {"defect": "N and W on each other's sites", "ends_as": "another defect, in which an exchanged atom lies far from the site that it was given", "charge": 0}, "method": {"name": "r²SCAN supercell, relaxed in a fixed cell", "program": "dft", "known_error": "It wasn't checked against measurement; in our tests larger cells changed it by up to 0.52 eV, and may change it by more where the two atoms aren't neighbours or leave their sites."}, "notes": ["Two nearby atoms of unlike elements, from among N and W, were exchanged in a supercell of 72 atoms that repeats every 10.0 Å, and all atoms were relaxed in the fixed cell.", "The values leave out spin–orbit coupling."], "caution": "Some of these results are doubtful; see the notes after them.", "values": {"energy_to_exchange_two_nearby_atoms_eV": 5.42}, "structure": {"cell": {"a": 4.101}, "sites": [["W", "3c", 0, 0.5, 0.5], ["N", "3d", 0.5, 0, 0]], "relaxed_in": "r²SCAN", "starting_structure": "a calculated one from the Open Quantum Materials Database"}, "ground_state": {"method": "r²SCAN", "program": "dft", "energy_above_hull_meV_per_atom": 0, "magnetic_order": "none"}, "notes_on_the_results": {"notes": ["The cheapest pair is N–W (2.05 Å), whose exchange takes 5.42 eV.", "The exchanged W ends 1.6 Å and the exchanged N ends 1.2 Å from the site that it was given, so the energy is that of what the swap turns into, and not of a plain pair of antisites. The distances that shorten by 0.4 Å or more, to under 3.6 Å, are 1 N–W from 2.90 to 1.94 Å, 1 W–W from 3.55 to 2.73 Å, 1 W–W from 3.55 to 2.85 Å, 5 N–W from 2.90 to 2.12 Å, 2 W–W from 3.55 to 3.12 Å, 1 N–W from 2.90 to 2.27 Å and 9 more, which may include new bonds. In all, 1 N and 1 W move by 1.2 to 1.6 Å.", "A learned potential (PET-OMat) finds that N–W (2.05 Å) goes back, so DFT started that pair from the undistorted crystal. Also relaxed: N–W (3.55 Å) from its first guess, 2.08 eV higher; N–W (3.55 Å) from a pushed guess, 2.59 eV higher. Part of that comparison is only on the relaxation's coarser k-points. The relaxation kept any symmetry that the pair has, which may be all that stops its atoms from going back."]}, "run_times": {"this_property": ["The learned potential PET-OMat, relaxations of a supercell with an antisite pair, 2 runs (72 atoms, 1 defect position): 32 to 95 s each on 16 vCPUs (AMD EPYC).", "r²SCAN relaxation in a fixed cell, 5 runs (72 atoms, 3×3×3 k-mesh): from 64 s (5 steps) to 3.8 min (18 steps) on 16 vCPUs (AMD EPYC), summing to 9.3 min.", "r²SCAN single point, 8 runs (72 atoms): from 98 s (3×3×3 k-mesh, spin-polarised) to 4.5 min (192 k-points) on 16 vCPUs (AMD EPYC), summing to 19 min.", "r²SCAN single point, 2 runs (6 atoms): 9 s (324 k-points) and 32 s (2,304 k-points) on 4 vCPUs (AMD EPYC).", "Together these used 8.1 vCPU-hours.", "Its runs, timed or not, include those on the perfect crystal."]}}